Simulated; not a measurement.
{"formula": "NiPt2", "space_group": "Cmcm", "property": "electric field gradients and quadrupole couplings", "method": {"name": "r²SCAN", "program": "our DFT code", "known_error": "In our tests on 74 crystals, none a known magnet or with a U, 83 quadrupole couplings lay typically 10% from the measured ones, but small ones can be far off, and in four salts with nearly degenerate d orbitals Fe's Mössbauer splittings were mostly 1.6 to 3 times too large."}, "notes": ["The gradients are for atoms at rest. Vzz is the tensor's principal value of largest size. A coupling is the size of eQVzz/h, for the isotope's tabulated quadrupole moment Q (Stone, IAEA, INDC(NDS)-0833, 2021). A site's number counts its element's sites in the structure's order. The gradients are calculated with harder PAW data than usual, which can change the gradients at elements other than Pt by about a tenth.", "Spin–orbit coupling is left out, which can move the gradients at and beside Pt. In our tests it moved some heavy elements' by next to nothing, and Bi's in Bi₂Se₃ by over half.", "The gradient at Ni is less sure than the known error says. In our repeats of gradients over 0.3 × 10²¹ V/m² that passed our other checks, our DFT code's and VASP's sizes differed by over a quarter at 17 of 48 sites of Ni and 12 of 44 of Ir, against 4% of all others.", "The gradients are those of the magnetic state, whose order, uneven filling of the orbitals or slight distortion can give a site a gradient or an asymmetry that the structure's symmetry forbids. Where it makes a site's atoms differ, the largest is given. An NQR line leaves out the hyperfine field of that order, which would split it.", "The remaining notes are on the crystal's structure and ground state.", "r²SCAN can give a metal moments that are too large, or that the real one lacks, and can choose the wrong order."], "caution": "Some of these results are doubtful; see the notes after them.", "structure": {"cell": {"a": 3.718, "b": 11.616, "c": 3.877}, "sites": [["Ni", "4c", 0, 0.0816, 0.25], ["Pt", "4c", 0, 0.4218, 0.25], ["Pt", "4c", 0, 0.7432, 0.25]], "relaxed_in": "r²SCAN", "starting_structure": "a calculated one from the Alexandria database"}, "values": {"sites": {"Ni": {"Vzz_1e21_V_per_m2": 5.03, "asymmetry": 0.59, "isotope": "61Ni", "quadrupole_coupling_size_MHz": 19.7, "highest_NQR_line_MHz": 10.4}}}, "ground_state": {"method": "r²SCAN", "program": "our DFT code", "energy_above_hull_meV_per_atom": 28, "magnetic_order": "ferromagnetic"}, "notes_on_the_results": {"notes": ["By Löwdin's projections, Pt1's d orbitals hold 8.98 electrons, and dxy + dx²−y² − (dxz + dyz)/2 − dz² is −0.12, with z along the axis of Vzz; Pt2's d orbitals hold 8.99 electrons, and dxy + dx²−y² − (dxz + dyz)/2 − dz² is −0.06, with z along the axis of Vzz. These counts move charge from anions to cations, so they compare only between sites with like neighbours, and to about 0.03 electron. A positive imbalance makes Vzz more positive, but uneven p orbitals, which aren't counted, often outweigh it.", "The gradient at Pt1 and Pt2 is what is left of large parts that cancel. In our repeats of gradients over 0.3 × 10²¹ V/m² that passed our other checks, our DFT code's and VASP's sizes differed by over a quarter at 3 of 36 sites of Pd and 12 of 55 of Pt.", "At Ni, a coarser mesh of k-points may change the gradient by up to a quarter, or by 0.04 × 10²¹ V/m² where it is small.", "The remaining notes are on the crystal's structure and ground state.", "The crystal lies 28 meV per atom above another structure of this formula, one from Alexandria in space group I4/mmm."]}, "run_times": {"this_property": ["Our DFT code, r²SCAN single point with electric field gradients, 2 runs (6 atoms, spin-polarised, 800 eV cutoff): 66 s (2,304 k-points) and 2.4 min (4,500 k-points) on 16 vCPUs (AMD EPYC).", "Our DFT code, r²SCAN single point (6 atoms, 972 k-points, spin-polarised): 91 s on 4 vCPUs (AMD EPYC).", "Together these used 63 vCPU-minutes."]}}